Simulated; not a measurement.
{"material": "amorphous Ho₀.₈Zr₀.₂O₁.₃₇N₀.₁₅ on GaN", "family": "amorphous insulators on GaN and silicon carbide", "design": {"channel": "GaN", "host": "Ho", "guest": "Zr", "share": 0.2, "nitrogen": 0.1}, "what": "one cell of amorphous Ho₀.₈Zr₀.₂O₁.₃₇N₀.₁₅", "formula": "Ho32Zr8N6O55", "method": "Quenched from the melt with the learned potential PET-MAD, which also gave the vibrations, and relaxed with its cell in r²SCAN (our DFT code). The gap with vibrations is from one snapshot, so its difference from the gap at rest is noisy. A gap is at Γ. It passes over one filled level for every 20 anions, and up to as many empty ones that are spread over fewer than ten atoms. The optical permittivity is from r²SCAN in VASP.", "check_against_measurements": {"summary": "Barriers for holes were compared with 18 photoemission values from three groups, mostly of simple oxides on GaN. A change of insulator within one group's values was 0.63 eV off, against 1.03 eV for predicting no change, but among the metal oxides alone it was hardly better than predicting no change. Barriers for electrons failed the same check (1.6 eV off, no better than no change), and oxynitrides, the interface's own dipole and the other properties are unchecked.", "properties": {"barrier for holes": {"bar": "missed, with an error in a change of 0.63 eV, where 0.5 was allowed and predicting no change gives 1.03", "least_change_taken_as_resolved": "0.65 eV"}}, "failed": {"barrier for electrons": "an error in a change of 1.63 eV, against a bar of 0.50 and 1.60 for predicting no change"}}, "caveats": ["The learned potential treated Ho as Y. DFT has Ho with its 4f shell in the core, so the edges leave out any 4f levels.", "The hybrid's gaps of these glasses can miss those of real films by about 2 eV either way. Silica's is 9.9 eV against a measured 8.9 (Afanas'ev and Stesmans, 2000), and MgO's barriers on GaN are 2.3 eV for holes and 0.1 for electrons, against a measured 1.2 and 2.8 (Supardan and colleagues, 2019)."], "caution": "Some of these results are doubtful; see the notes after them.", "quench_ps": 13.8, "partly_crystallised": false, "density_g_cm3": 7.858, "optical_permittivity_zz": 4.108, "gap_ev": {"r2scan": 3.509, "hse06": 4.378, "dielectric_dependent_pbe0": 5.056, "dielectric_dependent_pbe0_with_vibrations": 4.926}, "cations": {"Ho": {"anions_around": 6.125, "median_bond_angstrom": 2.269}, "Zr": {"anions_around": 5.875, "median_bond_angstrom": 2.102}}, "largest_force_left_ev_angstrom": 0.04, "structure_from_learned_potential": {"lattice_angstrom": [[11.445, 0.0, 0.0], [0.0, 11.445, 0.0], [0.0, 0.0, 11.445]], "sites_fractional": [["O", 0.4266, 0.8204, 0.415], ["Ho", 0.8789, 0.4044, 0.5472], ["Ho", 0.7632, 0.9746, 0.9169], ["Ho", 0.8801, 0.6325, 0.7587], ["O", 0.0016, 0.5734, 0.3922], ["O", 0.567, 0.1435, 0.2779], ["O", 0.7549, 0.5261, 0.4448], ["Ho", 0.6225, 0.2438, 0.0868], ["Ho", 0.0609, 0.89, 0.7083], ["Zr", 0.3655, 0.7145, 0.5691], ["O", 0.6709, 0.7589, 0.474], ["O", 0.6933, 0.6418, 0.2453], ["Ho", 0.5288, 0.7392, 0.8455], ["Ho", 0.6366, 0.4571, 0.841], ["O", 0.6843, 0.0582, 0.0722], ["O", 0.8067, 0.8519, 0.0624], ["O", 0.8754, 0.8462, 0.2907], ["O", 0.8527, 0.5088, 0.1532], ["Ho", 0.1853, 0.1905, 0.5021], ["N", 0.465, 0.5632, 0.4866], ["Ho", 0.6077, 0.1723, 0.662], ["Ho", 0.9859, 0.9586, 0.4234], ["O", 0.7816, 0.2362, 0.5904], ["O", 0.9682, 0.2677, 0.8499], ["O", 0.21, 0.9957, 0.7931], ["Zr", 0.7441, 0.4482, 0.2743], ["O", 0.2266, 0.8243, 0.6187], ["Zr", 0.3449, 0.9655, 0.6859], ["O", 0.9263, 0.0449, 0.1253], ["Ho", 0.8787, 0.3692, 0.9926], ["N", 0.5854, 0.3971, 0.2144], ["O", 0.2697, 0.5884, 0.655], ["Ho", 0.8508, 0.6983, 0.4075], ["O", 0.0384, 0.7294, 0.8112], ["O", 0.0319, 0.0435, 0.5877], ["O", 0.4553, 0.1588, 0.022], ["O", 0.8452, 0.3244, 0.368], ["Ho", 0.9981, 0.8632, 0.1316], ["O", 0.8259, 0.5365, 0.9124], ["O", 0.208, 0.2392, 0.8926], ["N", 0.4175, 0.4182, 0.9471], ["Zr", 0.5654, 0.7379, 0.3255], ["Ho", 0.1081, 0.0746, 0.9379], ["O", 0.7547, 0.4884, 0.6827], ["Zr", 0.2133, 0.0575, 0.2335], ["O", 0.9527, 0.0054, 0.8389], ["Ho", 0.4972, 0.9857, 0.0776], ["O", 0.3211, 0.0546, 0.5399], ["O", 0.7071, 0.7329, 0.7343], ["Ho", 0.2772, 0.7856, 0.2661], ["O", 0.7326, 0.0352, 0.7339], ["N", 0.3559, 0.9542, 0.2105], ["Ho", 0.7059, 0.1887, 0.4116], ["O", 0.0415, 0.2828, 0.6024], ["O", 0.315, 0.1551, 0.3383], ["O", 0.347, 0.6835, 0.9082], ["O", 0.2374, 0.6781, 0.4257], ["O", 0.7051, 0.3066, 0.9278], ["O", 0.0439, 0.3722, 0.127], ["Ho", 0.9147, 0.1476, 0.7008], ["O", 0.4982, 0.562, 0.7311], ["O", 0.6045, 0.6088, 0.9788], ["O", 0.4588, 0.0864, 0.75], ["O", 0.1518, 0.163, 0.111], ["O", 0.1448, 0.8943, 0.0217], ["Ho", 0.2207, 0.3475, 0.0521], ["Ho", 0.6572, 0.8894, 0.6214], ["Ho", 0.6369, 0.6003, 0.5857], ["Ho", 0.1548, 0.7012, 0.9637], ["O", 0.8002, 0.2833, 0.1497], ["Ho", 0.7789, 0.659, 0.0614], ["Zr", 0.7671, 0.9712, 0.2058], ["O", 0.0001, 0.5155, 0.6609], ["Ho", 0.3962, 0.238, 0.8535], ["O", 0.3053, 0.3654, 0.4624], ["Ho", 0.4456, 0.2927, 0.3185], ["O", 0.3009, 0.3649, 0.7143], ["O", 0.6063, 0.8904, 0.2449], ["Ho", 0.9586, 0.2103, 0.2273], ["Zr", 0.4275, 0.4091, 0.5893], ["O", 0.1714, 0.4979, 0.9081], ["Ho", 0.0368, 0.5489, 0.2032], ["N", 0.472, 0.8273, 0.6692], ["O", 0.5364, 0.2903, 0.4953], ["O", 0.9851, 0.6826, 0.0732], ["O", 0.1203, 0.9047, 0.2872], ["O", 0.8337, 0.0691, 0.3419], ["O", 0.0825, 0.1288, 0.3566], ["Ho", 0.4526, 0.013, 0.3855], ["O", 0.2011, 0.6387, 0.1644], ["O", 0.5301, 0.3294, 0.7285], ["O", 0.5829, 0.8939, 0.9316], ["Ho", 0.1067, 0.372, 0.7607], ["Ho", 0.3192, 0.529, 0.3519], ["Ho", 0.4782, 0.5214, 0.1025], ["N", 0.9544, 0.7893, 0.5492], ["O", 0.4331, 0.6551, 0.2392], ["Zr", 0.336, 0.5244, 0.8285], ["O", 0.6086, 0.0427, 0.5102], ["O", 0.3319, 0.4077, 0.2019], ["Ho", 0.0975, 0.6486, 0.5559]]}, "structure_after_r2scan": {"lattice_angstrom": [[11.312, -0.184, 0.049], [-0.184, 11.517, 0.042], [0.049, 0.042, 11.311]], "sites_fractional": [["O", 0.426, 0.8193, 0.4152], ["Ho", 0.8751, 0.4071, 0.5482], ["Ho", 0.7632, 0.9723, 0.9151], ["Ho", 0.8796, 0.633, 0.7585], ["O", 0.9988, 0.5798, 0.3898], ["O", 0.566, 0.1436, 0.2772], ["O", 0.7537, 0.5307, 0.4507], ["Ho", 0.6261, 0.2399, 0.0891], ["Ho", 0.0593, 0.8926, 0.7081], ["Zr", 0.3646, 0.7138, 0.5729], ["O", 0.6721, 0.7614, 0.4748], ["O", 0.6943, 0.6433, 0.2465], ["Ho", 0.5314, 0.7379, 0.8483], ["Ho", 0.6355, 0.4596, 0.8432], ["O", 0.6869, 0.0565, 0.0684], ["O", 0.8078, 0.8499, 0.0597], ["O", 0.8742, 0.849, 0.2918], ["O", 0.8489, 0.5041, 0.1503], ["Ho", 0.1845, 0.1831, 0.5038], ["N", 0.4661, 0.5639, 0.4879], ["Ho", 0.6089, 0.1718, 0.6622], ["Ho", 0.9835, 0.9619, 0.421], ["O", 0.7837, 0.2372, 0.5887], ["O", 0.9633, 0.2731, 0.8438], ["O", 0.2092, 0.9955, 0.794], ["Zr", 0.74, 0.4573, 0.2809], ["O", 0.2254, 0.8232, 0.6195], ["Zr", 0.3474, 0.9646, 0.689], ["O", 0.9365, 0.0401, 0.1234], ["Ho", 0.8776, 0.3699, 0.9898], ["N", 0.5873, 0.3949, 0.2127], ["O", 0.2609, 0.5906, 0.6603], ["Ho", 0.8522, 0.7016, 0.4088], ["O", 0.0393, 0.7304, 0.8096], ["O", 0.0366, 0.0462, 0.5861], ["O", 0.4574, 0.1563, 0.0205], ["O", 0.8412, 0.3315, 0.3644], ["Ho", 0.9982, 0.859, 0.1325], ["O", 0.8231, 0.5376, 0.9121], ["O", 0.2053, 0.2385, 0.8906], ["N", 0.4126, 0.4184, 0.9492], ["Zr", 0.5637, 0.7391, 0.3266], ["Ho", 0.1078, 0.072, 0.9394], ["O", 0.7515, 0.4912, 0.6832], ["Zr", 0.2138, 0.0531, 0.231], ["O", 0.9534, 0.0069, 0.836], ["Ho", 0.4985, 0.9855, 0.0767], ["O", 0.3234, 0.0526, 0.5418], ["O", 0.7082, 0.7355, 0.7374], ["Ho", 0.276, 0.7822, 0.2679], ["O", 0.7338, 0.0378, 0.7321], ["N", 0.3552, 0.9519, 0.2102], ["Ho", 0.7074, 0.1895, 0.4082], ["O", 0.0436, 0.2837, 0.599], ["O", 0.3158, 0.149, 0.3394], ["O", 0.3473, 0.6844, 0.9076], ["O", 0.2377, 0.6727, 0.4279], ["O", 0.7008, 0.3118, 0.9288], ["O", 0.0439, 0.3737, 0.1276], ["Ho", 0.9168, 0.1496, 0.6984], ["O", 0.4977, 0.5617, 0.7324], ["O", 0.604, 0.6088, 0.9795], ["O", 0.4584, 0.0883, 0.7547], ["O", 0.1538, 0.1659, 0.1121], ["O", 0.1464, 0.8955, 0.021], ["Ho", 0.2196, 0.348, 0.0504], ["Ho", 0.6594, 0.8917, 0.6206], ["Ho", 0.6379, 0.6058, 0.5892], ["Ho", 0.1555, 0.7029, 0.9626], ["O", 0.8091, 0.2646, 0.1379], ["Ho", 0.779, 0.6568, 0.0611], ["Zr", 0.77, 0.9714, 0.203], ["O", 0.9979, 0.516, 0.6611], ["Ho", 0.3957, 0.2397, 0.8554], ["O", 0.3102, 0.3593, 0.4627], ["Ho", 0.444, 0.2901, 0.3192], ["O", 0.3032, 0.3677, 0.7154], ["O", 0.6053, 0.8919, 0.2438], ["Ho", 0.9655, 0.209, 0.2211], ["Zr", 0.4336, 0.4047, 0.5902], ["O", 0.1672, 0.4969, 0.9096], ["Ho", 0.0341, 0.5483, 0.2012], ["N", 0.4742, 0.8274, 0.6709], ["O", 0.5404, 0.2886, 0.4928], ["O", 0.9821, 0.6814, 0.0725], ["O", 0.1193, 0.9002, 0.2901], ["O", 0.8344, 0.0708, 0.3404], ["O", 0.0829, 0.1248, 0.3554], ["Ho", 0.4521, 0.0121, 0.3859], ["O", 0.197, 0.6447, 0.1587], ["O", 0.533, 0.3285, 0.7289], ["O", 0.5813, 0.8934, 0.9316], ["Ho", 0.106, 0.3755, 0.7559], ["Ho", 0.3195, 0.5255, 0.3569], ["Ho", 0.4782, 0.5179, 0.1056], ["N", 0.9518, 0.7915, 0.5527], ["O", 0.4308, 0.6524, 0.24], ["Zr", 0.3337, 0.5254, 0.8298], ["O", 0.6083, 0.0433, 0.5112], ["O", 0.3308, 0.4072, 0.2046], ["Ho", 0.0958, 0.6545, 0.5597]]}, "notes_on_the_results": {"known_limit": "Against 12 measured cases on GaN and SiC, ten of this method's conduction edges were within about 0.8 eV, as often high as low. MgO's was about 3 eV too low, and that of an oxide of Al and Ti 1.5 eV too high. So a change in the barrier for electrons between insulators was no better than predicting none. Where our DFT code holds a lanthanide's 4f shell in the core, it uses pslibrary's PAW files with an added f projector. That projector was set by agreement with VASP, so a repeat in VASP isn't wholly independent. "}, "run_times": ["r²SCAN and HSE06 on the channel's crystal in our DFT code (4 atoms): 11 s on 16 vCPUs (Intel Xeon).", "melt, quench and vibrations of the glass with PET-MAD, 6 runs (101 atoms): 1,975 to 2,127 s each on 4 vCPUs (AMD EPYC).", "r²SCAN relaxation of the glass in our DFT code, 6 runs (101 atoms): 141 to 811 s each on 16 vCPUs (AMD EPYC, Intel Xeon).", "levels of the glass in our DFT code, once with HSE06 and twice with dielectric-dependent PBE0, 6 runs (101 atoms): 231 to 613 s each on 16 vCPUs (AMD EPYC, Intel Xeon).", "melt and quench of the insulator on the channel with PET-MAD, 10 runs (280 atoms): 1,167 to 1,548 s each on 16 vCPUs (AMD EPYC, Intel Xeon).", "r²SCAN relaxation of the stack in our DFT code, 10 runs (370 atoms): 350 to 778 s each on 16 vCPUs (AMD EPYC, Intel Xeon)."]}